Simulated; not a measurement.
{"formula": "La3YSc4O12", "space_group": "Pm", "property": "piezoelectric response", "method": {"name": "r²SCAN, from the Berry phases and stresses of strained cells, the Born charges and the vibrations at Γ, at 0 K", "program": "dft", "known_error": "In our tests of r²SCAN on three crystals like wurtzite, d₃₃ was 2 to 20% from the measured one, and a soft crystal's coefficients, or those whose electrons' and atoms' parts largely cancel, can be much further off."}, "notes": ["The coefficients are the independent ones of one domain, in Voigt's notation, with x along a and y in the plane of a and b. e is for a held strain, and d for a free crystal. Both change sign in the inverted crystal.", "The remaining notes are on the crystal's structure and ground state.", "The gap in r²SCAN is typically 20 to 30% too narrow, by our tests."], "structure": {"cell": {"a": 5.615, "b": 8.053, "c": 5.783, "beta": 90.09}, "sites": [["La", "1a", 0, 0, 0], ["La", "1a", 0.4758, 0, 0.4926], ["La", "1b", 0.4996, 0.5, 0.5888], ["Y", "1b", 0.9705, 0.5, 0.101], ["Sc", "2c", 0.4875, 0.2546, 0.0416], ["Sc", "2c", 0.9912, 0.2534, 0.5444], ["O", "1a", 0.5857, 0, 0.07], ["O", "1a", 0.8922, 0, 0.5778], ["O", "1b", 0.0897, 0.5, 0.4876], ["O", "1b", 0.3607, 0.5, 0.008], ["O", "2c", 0.1942, 0.1965, 0.2468], ["O", "2c", 0.2945, 0.2012, 0.7395], ["O", "2c", 0.6984, 0.308, 0.3333], ["O", "2c", 0.7962, 0.3144, 0.8484]], "relaxed_in": "r²SCAN", "starting_structure": "a calculated one from the Materials Project"}, "values": {"largest_longitudinal_e_C_per_m2": 0.43, "largest_longitudinal_d_pC_per_N": 2.0, "largest_shear_d_pC_per_N": 4.4, "size_of_hydrostatic_d_pC_per_N": 1.0, "largest_longitudinal_g_mV_m_per_N": 7.8, "largest_thickness_coupling_k2_percent": 0.3, "largest_shear_thickness_coupling_k2_percent": 0.5, "largest_clamped_film_e31f_C_per_m2": 0.33, "largest_harvesting_figure_GPa": 0.41, "e_C_per_m2": {"e11": -0.35, "e12": -0.09, "e13": 0.12, "e15": -0.08, "e24": -0.28, "e26": -0.27, "e31": -0.02, "e32": -0.09, "e33": -0.3, "e35": -0.06}, "d_pC_per_N": {"d11": -1.7, "d12": -0.1, "d13": 1.2, "d15": -0.9, "d24": -2.9, "d26": -3.3, "d31": 0.5, "d32": 0.0, "d33": -1.3, "d35": -0.7}, "elastic_constants_GPa": {"C11": 293, "C12": 115, "C13": 125, "C22": 262, "C23": 110, "C33": 278, "C44": 99.6, "C55": 83.3, "C66": 86.9, "C15": 6.8, "C25": -0.9, "C35": 1.3, "C46": -3.6}}, "ground_state": {"method": "r²SCAN", "program": "dft", "energy_above_hull_meV_per_atom": 13, "magnetic_order": "none"}, "notes_on_the_results": {"notes": ["The longitudinal e is largest in size along (x, y, z) = (0.60, 0.69, 0.41), at −0.43 C/m². Of that, 0.00 comes from the electrons with the atoms held, and −0.43 from the atoms' shifts, to which the vibration at 123 cm⁻¹ (46% La, 34% Y and 19% O, by kinetic energy) gives −0.29.", "A plate's most nearly longitudinal thickness vibration has a coupling k² of up to 0.3%, with the plate's normal along (x, y, z) = (0.56, 0.71, 0.42). Along it, the static permittivity with the cell held is 28.7, and the stiffness against stretching is 284 GPa. A shear thickness vibration's k² is up to 0.5%, with the normal along (x, y, z) = (−0.43, 0.79, 0.43). Its motion is along (x, y, z) = (0.59, −0.15, 0.80), with an e of 0.34 C/m² in size and a stiffness at zero field of 86.3 GPa. The static permittivity along that normal is 29.9.", "In a film that its substrate holds in the plane, the transverse coefficient e₃₁,f, which is the charge on its faces for a stretch in the plane, is up to 0.33 C/m² in size, with the film's normal along (x, y, z) = (0.51, 0.81, 0.30). With that normal, e₃₁,f is +0.33 C/m² for a stretch along (x, y, z) = (0.47, −0.55, 0.69), against +0.12 for one across that. Of the +0.33, −0.02 comes from the electrons with the atoms held, and +0.35 from the atoms' shifts, to which the vibration at 123 cm⁻¹ (46% La, 34% Y and 19% O, by kinetic energy) gives +0.40. The harvesting figure e₃₁,f²/ε is up to 0.41 GPa, with the normal along (x, y, z) = (0.50, 0.80, 0.32), where the film's relative permittivity is 29.3.", "In size, the largest longitudinal d is 2.0 pC/N, along (x, y, z) = (0.63, 0.72, 0.30). The largest voltage coefficient g of a plate with electrodes on its faces, which is d over the free crystal's permittivity, both along its normal, is 7.8 mV m/N, along (x, y, z) = (0.61, 0.71, 0.35). The largest shear coefficient of any cut is 4.4 pC/N in size, with the field along b, and the shear in a plane that contains the field. The hydrostatic coefficient, which is the polarisation that an equal pressure on all sides gives, is 1.0 pC/N in size."]}, "run_times": {"this_property": ["r²SCAN DFPT Γ-point phonons, permittivity and Born charges with their ground state (20 atoms, 36 k-points, further k-points of its own for the field's response): 4.0 min on 4 vCPUs (Intel Xeon).", "r²SCAN single point with Berry-phase polarisation, 5 runs (20 atoms, 75 k-points): 33 to 35 s each on 4 vCPUs (AMD EPYC), summing to 2.8 min.", "r²SCAN single point with Berry-phase polarisation, 4 runs (20 atoms, 75 k-points): 11 to 15 s each on 16 vCPUs (AMD EPYC), summing to 55 s.", "Together these used 42 vCPU-minutes."]}}